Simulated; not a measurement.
{"formula": "NdPO4", "space_group": "P2_1/c", "property": "relaxed structure and ground state", "method": {"name": "r²SCAN", "program": "VASP 6.6.1", "in_general": "The crystal is relaxed with density functional theory in VASP, a plane-wave PAW code, using r²SCAN, a meta-GGA functional, with spin. DFT starts from a learned potential's guess (PET-MAD or PET-OMat) where that lies near the starting structure, and from the starting structure too where the guess goes far. A few collinear magnetic orders are tried wherever a moment survives, and the relaxation keeps the starting symmetry unless such an order lowers it. All this is at 0 K, for perfectly ordered crystals, without zero-point energy, spin–orbit coupling, a Hubbard U or long-range dispersion forces. VASP gives the energies, forces and stresses, and our own optimiser moves the atoms and the cell, with the stress corrected for the finite cutoff.", "caveats": ["Holding 4f in the core leaves false steps in formation energy. Beyond La's own error against measurement, our sesquioxides in plain r²SCAN are bound too weakly by 0.4 eV for each Pr, 0.2 for Nd and 0.1 for Sm, Gd or Lu, and too strongly by 0.1 for Tb to Er and 0.25 for Tm.", "The steps are smaller in halides and alloys. The energy above competing phases mostly cancels these steps. A frozen 4f shell overstates the lanthanides' contraction. In our r²SCAN tests against measured cells, insulators' volumes were typically 2% too large with Pr or Nd and 1 to 2% too small with Dy to Tm, against 0.5% too large with Y, La or Lu.", "Our PAW files hold the 4f electrons of Nd in the core, as those of a trivalent ion, so its 4f moments and levels are left out unless a method treats that shell by name."]}, "notes": ["Nd is calculated as trivalent, with its 4f electrons held in the core, so their moment and levels are left out.", "Holding 4f in the core leaves false steps in formation energy. Beyond La's own error against measurement, our sesquioxides in plain r²SCAN are bound too weakly by 0.4 eV for each Pr, 0.2 for Nd and 0.1 for Sm, Gd or Lu, and too strongly by 0.1 for Tb to Er and 0.25 for Tm. The steps are smaller in halides and alloys. The energy above competing phases mostly cancels these steps. A frozen 4f shell overstates the lanthanides' contraction. In our r²SCAN tests against measured cells, insulators' volumes were typically 2% too large with Pr or Nd and 1 to 2% too small with Dy to Tm, against 0.5% too large with Y, La or Lu."], "structure": {"cell": {"a": 6.405, "b": 6.981, "c": 8.149, "beta": 126.15}, "sites": [["Nd", "4e", 0.183, 0.1575, 0.2827], ["P", "4e", 0.3097, 0.6623, 0.1968], ["O", "4e", 0.1175, 0.6678, 0.6188], ["O", "4e", 0.1922, 0.505, 0.251], ["O", "4e", 0.3355, 0.6048, 0.0272], ["O", "4e", 0.4132, 0.2127, 0.1254]], "relaxed_in": "r²SCAN", "starting_structure": "a measured one from the Crystallography Open Database", "before_relaxation": {"space_group": "P2_1/c", "cell": {"a": 6.405, "b": 6.95, "c": 8.123, "beta": 126.33}, "sites": [["Nd", "4e", 0.1823, 0.1581, 0.2818], ["P", "4e", 0.309, 0.6626, 0.1963], ["O", "4e", 0.1172, 0.6669, 0.6185], ["O", "4e", 0.1928, 0.5046, 0.2498], ["O", "4e", 0.3326, 0.604, 0.0253], ["O", "4e", 0.4122, 0.2153, 0.1249]]}}, "values": {"volume_Å3_per_atom": 12.26, "density_g_per_cm3": 5.4, "formation_energy_eV_per_atom": -3.266, "band_gap_eV": 6.34, "least_direct_gap_eV": 6.41, "magnetic_order_without_4f_moments": "none"}, "measured": ["Measured at an unlisted temperature: a = 6.405 Å, b = 6.950 Å, c = 8.123 Å and β = 126.33° (Ni et al., American Mineralogist 80, 21, 1995; COD 9001650). The relaxed volume is 1.0% larger. In the measured cell, the relaxed fractional coordinates put every atom within 0.02 Å of its measured place."], "notes_on_the_results": {"notes": ["Relaxed NdPO₄: space group P2_1/c, 24 atoms in the primitive cell, 12.26 Å³ per atom, 5.40 g/cm³", "Neighbours: Nd has 9 O at 2.44 to 2.77 Å [1 more O at 3.20 Å]. P has 4 O (1 at 1.53, 2 at 1.54 and 1 at 1.55 Å). O1 has 1 P at 1.55 Å and 3 Nd (1 at 2.54, 1 at 2.64 and 1 at 2.77 Å). O2 has 1 P at 1.54 Å and 2 Nd at 2.44 and 2.49 Å. O3 has 1 P at 1.54 Å and 2 Nd at 2.45 and 2.53 Å. O4 has 1 P at 1.53 Å and 2 Nd at 2.44 and 2.49 Å.", "Formation energy: −3.266 eV per atom, from double hcp Nd (space group P6_3/mmc), black P (space group Cmce; measured enthalpies start from red P or else from white P, which lies higher) and O₂ molecules.", "Magnetism: no moments survive from a start with parallel spins. Nd's 4f moment is left out, since its 4f electrons are held in the core.", "Band gap (r²SCAN): 6.34 eV, indirect, from the zone-boundary point k = (0.5, 0, 0) to Γ. The least direct gap is 6.41 eV, at Γ. Here k is in the reciprocal axes of the conventional cell."]}, "run_times": {"this_calculation": ["The learned potential PET-OMat, first guess at the structure, which DFT may not use (24 atoms): 10 s on 4 vCPUs (Intel Xeon).", "VASP, r²SCAN single point (24 atoms, 3×3×3 k-mesh, spin-polarised, light settings): 5.5 min on 4 vCPUs (Intel Xeon).", "VASP, r²SCAN single point (24 atoms, 72 k-points): 2.6 min on 16 vCPUs (AMD EPYC).", "The learned potential PET-OMat, finite-difference Hessian to precondition DFT's relaxation (24 atoms): 15 s on 4 vCPUs (AMD EPYC).", "VASP, r²SCAN relaxation (24 atoms, 3×3×3 k-mesh, 2 steps): 3.7 min on 16 vCPUs (AMD EPYC).", "VASP, r²SCAN single point with band energies (24 atoms, 36 k-points, bands at 108 k-points): 8.3 min on 16 vCPUs (AMD EPYC).", "Together these used 4.3 vCPU-hours."]}}